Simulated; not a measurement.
{"formula": "FeSeO4", "space_group": "Cmcm", "property": "magnetic ground state among collinear orders", "method": {"name": "r²SCAN+U (U = 2.5 eV on Fe)", "program": "dft", "known_error": "On oxides and halides with a U in our tests, it told rightly whether a magnet has a net moment or is an antiferromagnet in 158 of 184, missed measured ordered moments by 0.3 μB on average, and gave an order to 10 of 11 that really have none. Its competing phases and elements may have used any of our builds. Put on one zero, their energies agreed within 0.13 meV per atom in nine of ten, but about one magnetic run in fifty ended in another state."}, "notes": ["The moments are spins alone, and a site's is that within a sphere whose radius is about 0.4 of its atom's shortest bond.", "In our tests on oxides, the gap in r²SCAN with a U missed measured ones by 0.5 eV on average, and was about as often too wide as too narrow."], "caution": "Some of these results are doubtful; see the notes after them.", "values": {"magnetic_order": "antiferromagnetic", "kind_of_order_is_decided_in_this_method": true, "net_moment_μB_per_formula_unit": 0.0, "site_moments_μB": {"Fe": [3.45, -3.45]}, "list_of_orders": [{"order": "the ground state's order (spins opposed in all of the Fe–Fe pairs at 3.31 Å and none at 4.98 Å)", "energy_meV_per_magnetic_atom": -10.8}, {"order": "spins opposed in all of the Fe–Fe pairs at 3.31 Å and half at 4.98 Å", "energy_meV_per_magnetic_atom": -7.6}, {"order": "spins opposed in none of the Fe–Fe pairs at 3.31 Å and all at 4.98 Å", "energy_meV_per_magnetic_atom": -7.4}, {"order": "spins opposed in half of the Fe–Fe pairs at 3.31 Å and half at 4.98 Å", "energy_meV_per_magnetic_atom": -6.5}, {"order": "parallel spins", "energy_meV_per_magnetic_atom": 0}]}, "structure": {"cell": {"a": 5.547, "b": 8.262, "c": 6.613}, "sites": [["Fe", "4a", 0, 0, 0], ["Se", "4c", 0, 0.3512, 0.25], ["O", "8f", 0, 0.2448, 0.0421], ["O", "8g", 0.2455, 0.468, 0.25]], "relaxed_in": "r²SCAN+U (U = 2.5 eV on Fe)", "starting_structure": "a calculated one from the Materials Project"}, "ground_state": {"method": "r²SCAN+U", "program": "dft", "energy_above_hull_meV_per_atom": 76}, "notes_on_the_results": {"notes": ["By their coarse meshes of k-points, the list's energies can be several meV off.", "Spins are opposed in all of the Fe–Fe pairs at 3.31 Å. The spins form alternating (001) layers, 3.3 Å apart.", "This is the lowest state found from ten collinear starts. The list's distances and energies, per Fe, are from rougher runs with fewer k-points, on the structure relaxed from parallel spins. With the full k-points, and relaxed only where that promised a gain, this state lies 10.7 meV per Fe below parallel spins. Relaxing this order promised next to no gain, so its structure is the one to which the parallel start relaxed. The list leaves out further states, from −5.5 up.", "The electrons with a U may settle in several states, and this is the lowest that a search found in this cell."]}}